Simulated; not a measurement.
{"material": "amorphous SiO₂/largely crystalline HfO₂ with an oxide layer of 50% Be and 50% Ho, at 10.9×10¹⁴ cations/cm²", "family": "thinner and thicker dipole layers between amorphous silica and largely crystalline hafnia", "design": {"dopant": "Ho", "codopant": "Be", "share": 50, "cations": 12}, "added_cations_1e14_per_cm2": {"Be": 5.44, "Ho": 5.44}, "method": "Learned potentials made this structure. NEP89 quenched the two films, and PET-MAD relaxed them, and then, with every mass set to 25 u, melted the middle of the stack at 5000 K, held it at 3200 K for 4.5 ps, cooled it to 1400 K in 9 ps and then to 100 K, and relaxed it. r²SCAN in our DFT code at 500 eV (PAW, Γ point, dipole correction) then relaxed it for up to 12 steps, towards 0.12 eV/Å. Atoms tagged 0 stayed where the potentials put them, and those tagged 2 moved as one body. The undoped stacks' and crystalline oxides' values were calculated beforehand in our DFT code, with the same PAW files. A threshold shift is the vacuum step of a blank, which is the same stack with a layer of HfO₂, less this stack's. The learned potential is poor for open 4f shells, so it melted Y in place of Ho, and only the DFT relaxation tells the two apart. There Ho is trivalent, with its 4f electrons held in the core, so their levels are left out of the gap. The blank's layer has as many cations as this one. What HSE06 adds to the blank is taken from a blank with eight. No cell was tested for whether bonds still join the silica to the hafnia.", "check_against_measurements": "At this dose the method failed its check. With La, Al and Y, mean shifts from the blank were 0.37 V off, where predicting no shift gives 0.29, though the three came out in the measured order. From the stack with no layer, which wasn't the check's zero, they were 0.20 V off. The measured values were interpolated or scaled from other doses, and the other elements and quantities are unchecked at this one. No measured shift was compared for Be. No measured shift was compared for Ho.", "limits": "There is no silicon channel, gate metal or fixed charge, and the layer was put at the interface by hand. The potentials have no explicit long-range electrostatics. PET-MAD's energies favour large dipoles more than r²SCAN's do, so it probably exaggerates differences between layers. The slab's free faces can set its gap. The melt's height is fixed by an assumed volume for each oxide, which the added thickness mostly repeats.", "note": "This is one small glass. Its step scatters from glass to glass by 0.6 to 1.2 V, depending on the layer, so only the mean of many is a prediction. A state's shares are as our DFT code divides it among the atoms, and another division would give other shares.", "caution": "Some of these results are doubtful; see the notes after them.", "zero_of_the_shifts": "The blank only adds HfO₂ to HfO₂, which should shift nothing, yet its vacuum step lies 0.41 ± 0.05 V from that of the stack with no layer, for an unknown cause. So the zero of these shifts is unsure by about that much, and those from the blank were mostly more negative than the measured ones. This layer's mean shift is negative from the blank and positive from the stack with no layer, so the calculation doesn't show which way it moves a threshold.", "threshold_shift_of_all_cells_V": {"mean": -0.375, "standard_error": 0.075, "cells": 128, "mean_from_the_stack_with_no_layer": 0.035}, "r2SCAN": {"vacuum_step_hafnia_less_silica_eV": -1.417, "slab_gap_eV": 3.994, "highest_filled_state_shares": {"O": 0.94, "Si": 0.0, "Hf": 0.02, "Be": 0.02, "Ho": 0.02}, "lowest_empty_state_shares": {"O": 0.39, "Si": 0.0, "Hf": 0.61, "Be": 0.0, "Ho": 0.0}, "threshold_shift_V": -0.607, "largest_force_left_eV_per_angstrom": 0.11, "dopants": {"Be": {"effective_coordination_number": 3.37, "oxygen_bond_angstrom": 1.595, "share_of_its_oxygens_on_Si": 0.12, "share_of_its_oxygens_on_Hf": 0.71}, "Ho": {"effective_coordination_number": 5.37, "oxygen_bond_angstrom": 2.273, "share_of_its_oxygens_on_Si": 0.5, "share_of_its_oxygens_on_Hf": 0.42}}, "Si_O_Si_bridges": 43, "oxygens_on_one_Si": 11, "O_O_bonds": 0}, "structure_from_the_learned_potentials": {"cell_angstrom": [10.5, 10.5, 29.0], "elements": "O Si Si Si O O O Si O O O O O O O Si O O Si Si O O Si O O Si O O Si O Si O Si O Si O O O Si O O O O O Si Si O O O Si O O O O Si O O Si O O O O O Si O Si O Si Si Si O O O O O Hf O Hf O O Hf Hf Hf Hf Hf O O O Hf O O O O Hf O Hf O O O O O O O O O O O O O Hf O Hf Hf O Hf Hf O O O O Hf Hf O O O Hf O O Hf O Hf Hf Hf O O O Hf O O O O Hf O O O Be Be Be O O O Be O Ho Ho O Be O O Be O Ho O Ho O O O O Ho O Ho", "tags": "111010100110101011000100100011101000011111101111011010101000010100111010111121111111212121222221221212221222122122211111211122211122221122122121111111111111111111111111111", "positions_angstrom": [[0.304, 7.735, 13.747], [7.509, 9.364, 10.301], [0.772, 8.213, 12.304], [6.634, 8.382, 7.429], [7.038, 9.891, 13.777], [3.826, 2.789, 8.744], [9.048, 9.81, 10.036], [9.465, 2.589, 8.196], [0.504, 2.255, 7.733], [8.352, 5.797, 12.741], [0.341, 7.434, 10.943], [0.215, 10.23, 7.69], [7.485, 8.077, 11.337], [9.564, 5.928, 6.009], [6.734, 0.005, 11.146], [0.152, 10.073, 6.055], [2.256, 3.26, 10.766], [10.273, 3.693, 11.706], [8.408, 1.641, 5.76], [4.251, 2.934, 7.204], [5.741, 6.997, 7.431], [4.704, 9.505, 12.382], [5.97, 5.375, 7.352], [7.142, 5.053, 6.288], [6.246, 5.79, 11.208], [5.689, 0.572, 6.022], [8.088, 7.968, 6.886], [10.138, 7.206, 8.32], [10.195, 0.151, 10.846], [1.709, 5.342, 12.273], [6.329, 4.358, 10.345], [8.391, 1.663, 7.395], [3.616, 3.764, 10.026], [6.766, 9.087, 8.871], [2.854, 0.858, 6.068], [1.548, 0.157, 5.395], [4.211, 0.313, 5.352], [0.965, 0.634, 9.916], [10.227, 6.505, 9.762], [8.443, 7.584, 16.091], [5.018, 3.519, 10.903], [2.208, 2.702, 14.302], [3.576, 5.376, 10.039], [4.683, 4.481, 6.905], [1.769, 1.148, 14.709], [3.391, 9.29, 13.317], [3.868, 8.415, 14.555], [9.392, 2.283, 9.75], [3.076, 2.492, 6.142], [8.209, 4.43, 13.659], [0.66, 5.18, 9.765], [6.43, 4.784, 8.787], [8.695, 6.139, 10.164], [9.149, 4.119, 7.8], [7.743, 6.488, 11.419], [2.651, 0.53, 7.678], [0.338, 9.732, 12.007], [9.586, 7.378, 6.786], [9.504, 0.503, 5.361], [8.792, 3.213, 5.361], [6.974, 1.133, 5.171], [2.175, 0.891, 16.243], [6.045, 9.573, 6.516], [6.022, 10.465, 12.624], [5.433, 1.809, 7.058], [8.686, 4.574, 6.306], [9.376, 1.195, 11.836], [8.958, 2.761, 11.323], [1.096, 4.371, 11.112], [1.196, 0.878, 8.312], [7.633, 3.562, 10.709], [10.424, 8.464, 5.889], [5.787, 0.23, 19.613], [3.236, 2.682, 18.012], [1.578, 2.481, 20.123], [9.336, 3.88, 16.62], [10.275, 1.272, 22.014], [3.153, 3.854, 19.712], [5.054, 8.031, 20.089], [8.516, 2.835, 20.206], [4.968, 1.337, 18.271], [10.358, 3.628, 19.662], [8.342, 6.644, 17.867], [6.929, 9.169, 19.745], [6.775, 5.051, 23.402], [1.481, 4.959, 19.27], [5.027, 9.003, 23.767], [5.023, 2.821, 20.127], [5.027, 7.635, 22.296], [2.864, 5.209, 16.358], [3.271, 3.8, 21.816], [6.775, 6.519, 22.008], [10.279, 3.8, 21.819], [10.275, 5.049, 23.405], [3.273, 1.271, 22.011], [10.308, 8.998, 19.564], [5.022, 3.754, 23.767], [1.528, 9.0, 23.768], [9.222, 4.838, 18.58], [10.274, 6.519, 22.012], [3.394, 0.059, 18.487], [1.527, 3.753, 23.779], [1.524, 0.942, 23.829], [8.525, 0.946, 23.828], [3.146, 7.238, 18.6], [8.522, 6.198, 23.826], [6.782, 3.798, 21.819], [5.026, 0.944, 23.821], [6.728, 5.74, 19.034], [5.026, 2.385, 22.295], [6.783, 9.048, 21.813], [1.575, 1.066, 18.161], [1.525, 7.634, 22.294], [1.524, 6.196, 23.826], [8.526, 7.636, 22.294], [1.543, 6.38, 17.664], [4.864, 3.766, 15.972], [0.364, 5.222, 16.455], [8.572, 10.171, 18.994], [1.428, 7.832, 20.228], [10.275, 10.296, 23.399], [3.101, 8.95, 19.714], [0.136, 10.128, 17.641], [3.817, 5.234, 13.894], [3.277, 6.52, 22.012], [6.778, 10.3, 23.398], [10.277, 9.049, 21.812], [5.956, 0.736, 16.619], [6.821, 3.839, 19.622], [8.575, 7.833, 20.158], [1.524, 2.387, 22.303], [8.527, 2.389, 22.301], [3.274, 10.296, 23.398], [8.53, 3.754, 23.778], [10.282, 7.487, 18.068], [0.007, 2.557, 17.915], [3.274, 5.049, 23.403], [6.779, 1.271, 22.008], [4.596, 8.514, 16.964], [5.027, 6.196, 23.829], [8.529, 9.003, 23.769], [5.077, 6.845, 18.102], [3.274, 9.048, 21.811], [5.44, 6.188, 16.133], [6.637, 2.685, 18.034], [3.379, 8.341, 16.03], [6.981, 1.915, 16.719], [3.804, 4.037, 17.125], [0.224, 0.677, 14.563], [8.536, 10.207, 16.139], [8.251, 2.962, 12.916], [9.1, 10.441, 17.545], [6.839, 8.091, 18.034], [3.712, 6.298, 11.984], [10.323, 8.683, 15.754], [1.378, 10.284, 19.801], [4.215, 5.392, 15.483], [1.888, 7.906, 16.33], [5.601, 1.417, 13.129], [6.415, 4.981, 15.786], [7.739, 5.059, 16.63], [6.577, 9.034, 15.907], [9.562, 4.339, 14.573], [1.446, 4.831, 14.514], [2.478, 8.262, 12.321], [8.177, 2.359, 15.884], [2.662, 0.165, 13.705], [4.315, 4.895, 18.469], [4.678, 3.121, 13.949], [6.713, 4.467, 14.296], [8.64, 1.025, 14.198]]}, "structure_after_r2SCAN": {"cell_angstrom": [10.5, 10.5, 29.0], "elements": "O Si Si Si O O O Si O O O O O O O Si O O Si Si O O Si O O Si O O Si O Si O Si O Si O O O Si O O O O O Si Si O O O Si O O O O Si O O Si O O O O O Si O Si O Si Si Si O O O O O Hf O Hf O O Hf Hf Hf Hf Hf O O O Hf O O O O Hf O Hf O O O O O O O O O O O O O Hf O Hf Hf O Hf Hf O O O O Hf Hf O O O Hf O O Hf O Hf Hf Hf O O O Hf O O O O Hf O O O Be Be Be O O O Be O Ho Ho O Be O O Be O Ho O Ho O O O O Ho O Ho", "tags": "111010100110101011000100100011101000011111101111011010101000010100111010111121111111212121222221221212221222122122211111211122211122221122122121111111111111111111111111111", "positions_angstrom": [[0.52, 7.618, 13.708], [7.533, 9.425, 10.268], [0.86, 8.213, 12.268], [6.634, 8.382, 7.429], [7.087, 10.005, 13.652], [3.826, 2.789, 8.744], [9.087, 9.812, 10.01], [9.465, 2.589, 8.196], [0.504, 2.255, 7.733], [8.443, 5.912, 12.668], [0.412, 7.469, 10.897], [0.215, 10.23, 7.69], [7.483, 8.156, 11.323], [9.564, 5.928, 6.009], [6.8, 0.13, 11.05], [0.152, 10.073, 6.055], [2.294, 3.293, 10.731], [10.338, 3.739, 11.658], [8.408, 1.641, 5.76], [4.251, 2.934, 7.204], [5.741, 6.997, 7.431], [4.761, 9.64, 12.222], [5.97, 5.375, 7.352], [7.142, 5.053, 6.288], [6.273, 5.854, 11.174], [5.689, 0.572, 6.022], [8.088, 7.968, 6.886], [10.138, 7.206, 8.32], [10.214, 0.138, 10.857], [1.817, 5.429, 12.151], [6.362, 4.399, 10.349], [8.391, 1.663, 7.395], [3.652, 3.796, 10.001], [6.766, 9.087, 8.871], [2.854, 0.858, 6.068], [1.548, 0.157, 5.395], [4.211, 0.313, 5.352], [0.983, 0.612, 9.923], [10.253, 6.524, 9.75], [8.533, 7.59, 15.866], [5.036, 3.587, 10.927], [2.538, 2.966, 14.154], [3.627, 5.402, 9.934], [4.683, 4.481, 6.905], [1.956, 1.44, 14.484], [3.45, 9.5, 13.167], [3.945, 8.767, 14.484], [9.395, 2.305, 9.741], [3.076, 2.492, 6.142], [8.332, 4.532, 13.562], [0.683, 5.205, 9.714], [6.43, 4.784, 8.787], [8.707, 6.208, 10.126], [9.149, 4.119, 7.8], [7.762, 6.574, 11.376], [2.651, 0.53, 7.678], [0.267, 9.705, 12.076], [9.586, 7.378, 6.786], [9.504, 0.503, 5.361], [8.792, 3.213, 5.361], [6.974, 1.133, 5.171], [2.375, 1.019, 15.986], [6.045, 9.573, 6.516], [6.071, 10.604, 12.522], [5.433, 1.809, 7.058], [8.686, 4.574, 6.306], [9.412, 1.224, 11.799], [9.015, 2.804, 11.303], [1.153, 4.415, 11.058], [1.196, 0.878, 8.312], [7.666, 3.612, 10.719], [10.424, 8.464, 5.889], [5.906, 0.336, 19.437], [3.424, 2.83, 17.756], [1.775, 2.602, 19.89], [9.497, 3.973, 16.429], [10.463, 1.418, 21.775], [3.338, 3.97, 19.477], [5.245, 8.161, 19.873], [8.7, 2.941, 19.975], [5.14, 1.45, 18.073], [10.547, 3.736, 19.442], [8.465, 6.713, 17.664], [7.106, 9.313, 19.508], [6.963, 5.197, 23.163], [1.657, 5.074, 19.091], [5.214, 9.149, 23.528], [5.201, 2.936, 19.903], [5.214, 7.781, 22.058], [3.04, 5.408, 16.19], [3.458, 3.947, 21.578], [6.962, 6.665, 21.769], [10.466, 3.947, 21.581], [10.462, 5.196, 23.166], [3.461, 1.418, 21.772], [10.475, 9.144, 19.325], [5.21, 3.9, 23.528], [1.715, 9.146, 23.529], [9.389, 4.951, 18.398], [10.462, 6.666, 21.773], [3.548, 0.21, 18.26], [1.715, 3.899, 23.54], [1.712, 1.089, 23.59], [8.712, 1.092, 23.589], [3.337, 7.296, 18.472], [8.709, 6.344, 23.587], [6.97, 3.945, 21.58], [5.214, 1.09, 23.582], [6.895, 5.875, 18.876], [5.213, 2.531, 22.057], [6.97, 9.194, 21.574], [1.741, 1.186, 17.892], [1.712, 7.781, 22.055], [1.712, 6.342, 23.587], [8.713, 7.783, 22.055], [1.702, 6.519, 17.534], [5.061, 3.997, 15.772], [0.523, 5.374, 16.306], [8.724, 10.309, 18.716], [1.583, 7.967, 19.962], [10.463, 10.443, 23.161], [3.292, 9.084, 19.461], [0.306, 10.243, 17.384], [3.962, 5.512, 13.723], [3.464, 6.667, 21.773], [6.965, 10.446, 23.159], [10.465, 9.195, 21.574], [6.176, 0.781, 16.472], [7.009, 3.956, 19.396], [8.757, 7.996, 19.943], [1.712, 2.534, 22.064], [8.715, 2.535, 22.062], [3.462, 10.442, 23.159], [8.718, 3.901, 23.539], [10.394, 7.612, 17.827], [0.2, 2.68, 17.694], [3.462, 5.195, 23.164], [6.966, 1.417, 21.77], [4.723, 8.681, 16.879], [5.214, 6.343, 23.59], [8.716, 9.149, 23.531], [5.244, 6.969, 17.93], [3.462, 9.194, 21.572], [5.63, 6.403, 15.934], [6.794, 2.787, 17.829], [3.491, 8.606, 15.95], [7.163, 1.983, 16.558], [3.994, 4.2, 16.913], [0.368, 1.298, 14.351], [8.745, 10.199, 15.879], [8.358, 3.028, 12.885], [9.282, 10.553, 17.277], [7.012, 8.212, 17.82], [3.771, 6.445, 11.806], [10.415, 8.608, 15.659], [1.543, 10.416, 19.553], [4.371, 5.654, 15.289], [2.043, 8.089, 16.266], [5.629, 1.546, 13.034], [6.478, 5.034, 15.656], [7.84, 5.075, 16.5], [6.69, 9.09, 15.711], [9.706, 4.495, 14.437], [1.614, 5.052, 14.386], [2.55, 8.386, 12.227], [8.363, 2.416, 15.746], [2.667, 0.378, 13.414], [4.526, 5.007, 18.262], [4.839, 3.362, 13.723], [6.826, 4.572, 14.151], [8.797, 1.086, 14.081]]}, "notes_on_the_results": {"known_limit": "Where our DFT code holds a lanthanide's 4f shell in the core, it uses pslibrary's PAW files with an added f projector. That projector was set by agreement with VASP, so a repeat in VASP isn't wholly independent. "}, "run_times": ["melt and quench of 2 cells with the learned potential PET-MAD, 64 runs (171 atoms): 2,297 to 5,352 s each on 4 vCPUs (AMD EPYC, Intel Xeon).", "r²SCAN relaxation in our DFT code, 128 runs (171 atoms): 134 to 730 s each on 16 vCPUs (AMD EPYC, Intel Xeon).", "HSE06 single point in our DFT code, 4 runs (171 atoms): 404 to 484 s each on 16 vCPUs (AMD EPYC)."]}